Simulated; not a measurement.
{"formula": "ScPtAs", "space_group": "P-62m", "property": "orbital make-up of the electronic states", "method": {"name": "r²SCAN, with Löwdin's projections of the states", "program": "our DFT code", "known_error": "In our tests on 61 crystals, our DFT code and VASP agreed within 0.05 eV on a centre and 1 point on a share nine times in ten, but another choice of orbitals often changes a share by 10 to 60% of itself, and typically moves a centre by 0.1 eV, or by 0.3 for an early metal's d and 0.7 for a metal's p."}, "notes": ["Our DFT code projects the states on free atoms' orbitals, made orthogonal by Löwdin's method, and our own script averages over energy, so counts and shares are approximate.", "A shell's centre is the mean energy of the middle 80% of its filled states, over all its element's atoms, and its marks are the means around their 10% and 90% points. Its count includes its share of the bonds, so a formally empty shell has one too.", "Energies are from the Fermi level, and states are counted down to −12 eV, or −17 for Sc 3d, As 4s and As 4p. A shell may have gaps between its marks, so its centre is a mean and needn't be a level. Weight in a distant band can pull a mark far out, and the centre too.", "Densities of states are of both spins, and are converged to about 5%, except beside narrow peaks and in dips. Those at the Fermi level are averaged over about 0.1 eV, so beside a steep edge they take in its tail.", "The rest of the states lies in shells that aren't named, such as most elements' outer s, or in no orbital, as between the atoms. Most metals' empty p shells aren't projected on, so their neighbours' counts and shares take in part of that weight.", "The d shell of Sc is wide enough to take in part of the neighbours' states, so its weight in the filled states and at the Fermi level can be too high.", "These states are calculated without spin–orbit coupling, which would split Pt 5d."], "caution": "The crystal's structure or ground state is in some doubt; see the notes after the results.", "values": {"filled_shells": {"Sc 3d": {"electrons_per_atom": 1.9, "centre_eV": -2.78, "lower_mark_eV": -7.6, "upper_mark_eV": -0.5}, "Pt 5d": {"electrons_per_atom": 8.9, "centre_eV": -3.76, "lower_mark_eV": -5.8, "upper_mark_eV": -1.5}, "As 4s": {"electrons_per_atom": 1.6, "centre_eV": -12.37, "lower_mark_eV": -13.1, "upper_mark_eV": -6.9}, "As 4p": {"electrons_per_atom": 3.9, "centre_eV": -4.54, "lower_mark_eV": -6.8, "upper_mark_eV": -1.1}}, "states_at_the_fermi_level_per_eV_per_atom": 0.099, "mean_states_per_eV_per_atom_in_ranges_from_the_fermi_level": {"−1.5 to 0 eV": 0.49, "−0.3 to 0 eV": 0.28, "0 to 0.3 eV": 0.1, "0 to 1.5 eV": 0.5}, "shares_at_the_fermi_level_percent": {"Sc 3d": 62, "As 4p": 15, "Pt 5d": 13, "As 4s": 1, "the rest": 9}, "states_at_the_fermi_level_per_eV_per_atom_of_its_element": {"Sc 3d": 0.19, "Pt 5d": 0.038, "As 4s": 0.004, "As 4p": 0.045}}, "structure": {"cell": {"a": 6.82, "c": 3.852}, "sites": [["Sc", "3f", 0.4021, 0, 0], ["Pt", "3g", 0.7257, 0, 0.5], ["As", "1a", 0, 0, 0], ["As", "2d", "1/3", "2/3", 0.5]], "relaxed_in": "r²SCAN", "starting_structure": "a calculated one from the Alexandria database"}, "ground_state": {"method": "r²SCAN", "program": "our DFT code", "energy_above_hull_meV_per_atom": 89, "magnetic_order": "none"}, "notes_on_the_results": {"notes": ["Within 1.5 eV of the Fermi level the density of states, per eV and atom and averaged over about 0.1 eV, is highest (0.90) at the upper end of that range. Within 1.5 eV of the Fermi level it is lowest (0.076) at +0.05 eV.", "The remaining notes are on the crystal's structure and ground state.", "Another structure of this formula, one built by analogy with a form of ScPtSb, in space group F-43m, lies 73 meV per atom below the crystal.", "The ground state's bands, in r²SCAN, touch or overlap only slightly, and that functional can close a real gap."]}, "run_times": {"this_property": ["Our DFT code, r²SCAN single point with density of states (9 atoms, 324 k-points, 2,057-point k-mesh for the density of states): 93 s on 4 vCPUs (Intel Xeon)."]}}